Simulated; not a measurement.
{"formula": "AgTaO2F2", "space_group": "P2_1/m", "property": "infrared spectrum", "method": {"name": "r²SCAN, from the harmonic vibrations at Γ and the Born charges", "program": "dft", "known_error": "In our tests of r²SCAN on 200 measured infrared and Raman lines of 41 crystals, half of the frequencies were within 1.6% and nine in ten within 7%, soft ones worst, but no intensity was compared with a measurement."}, "notes": ["By symmetry, the optical modes are 12Ag + 6Bg, seen in Raman spectra alone; and 5Au + 10Bu, seen in infrared spectra alone.", "Only a few kinds of bond are examined in naming a mode's motion, so it may also stretch others.", "The lines are at their harmonic, transverse frequencies. Stability away from Γ wasn't calculated. Intensities are areas, averaged over directions and for a mole of the formula as it's written. A relative one has the largest as 100, and is null where symmetry forbids the line. Brackets give the direction of the field that is absorbed. Only the main shares of the kinetic energy are given.", "The values leave out spin–orbit coupling.", "The remaining notes are on the crystal's structure and ground state.", "r²SCAN puts Cu's and Ag's filled d levels too high, so such a compound's gap is typically 0.8 to 1.5 eV too narrow, and can close."], "caution": "The crystal's structure or ground state is in some doubt; see the notes after the results.", "structure": {"cell": {"a": 6.184, "b": 3.795, "c": 7.375, "beta": 86.86}, "sites": [["Ag", "2e", 0.1228, 0.25, 0.3874], ["Ta", "2e", 0.3448, 0.25, 0.8616], ["O", "2e", 0.1549, 0.25, 0.6881], ["O", "2e", 0.5944, 0.25, 0.0902], ["F", "2e", 0.1421, 0.25, 1.0703], ["F", "2e", 0.6052, 0.25, 0.6981]], "relaxed_in": "r²SCAN", "starting_structure": "a calculated one from the Open Quantum Materials Database"}, "values": {"infrared_active_lines": 15, "strongest_line_cm-1": 555, "its_intensity_km_per_mol": 1550, "total_intensity_km_per_mol": 4186, "highest_polar_longitudinal_frequency_cm-1": 918, "lines": [{"frequency_cm-1": 35, "symmetry": "Au (∥ b)", "relative_intensity": 0, "raman_active": false, "kinetic_energy": "Ag 68%, Ta 25%"}, {"frequency_cm-1": 41, "symmetry": "Ag", "relative_intensity": null, "raman_active": true, "kinetic_energy": "Ag 64%, Ta 24%"}, {"frequency_cm-1": 61, "symmetry": "Bu (⊥ b)", "relative_intensity": 3, "raman_active": false, "kinetic_energy": "Ag 69%, Ta 18%"}, {"frequency_cm-1": 72, "symmetry": "Bg", "relative_intensity": null, "raman_active": true, "kinetic_energy": "Ag 91%"}, {"frequency_cm-1": 92, "symmetry": "Ag", "relative_intensity": null, "raman_active": true, "kinetic_energy": "Ag 65%, Ta 25%"}, {"frequency_cm-1": 96, "symmetry": "Bu (⊥ b)", "relative_intensity": 0, "raman_active": false, "kinetic_energy": "F 43%, Ag 29%, O 20%"}, {"frequency_cm-1": 100, "symmetry": "Bg", "relative_intensity": null, "raman_active": true, "kinetic_energy": "Ta 83%"}, {"frequency_cm-1": 113, "symmetry": "Ag", "relative_intensity": null, "raman_active": true, "kinetic_energy": "Ta 52%, Ag 26%"}, {"frequency_cm-1": 122, "symmetry": "Ag", "relative_intensity": null, "raman_active": true, "kinetic_energy": "F 49%, Ta 24%"}, {"frequency_cm-1": 133, "symmetry": "Au (∥ b)", "relative_intensity": 14, "raman_active": false, "kinetic_energy": "F 83%"}, {"frequency_cm-1": 163, "symmetry": "Bg", "relative_intensity": null, "raman_active": true, "kinetic_energy": "F 76%, O 22%"}, {"frequency_cm-1": 179, "symmetry": "Bu (⊥ b)", "relative_intensity": 0, "raman_active": false, "kinetic_energy": "F 51%, Ta 22%, Ag 18%"}, {"frequency_cm-1": 188, "symmetry": "Au (∥ b)", "relative_intensity": 8, "raman_active": false, "kinetic_energy": "O 75%"}, {"frequency_cm-1": 188, "symmetry": "Ag", "relative_intensity": null, "raman_active": true, "kinetic_energy": "Ta 40%, F 34%, Ag 18%"}, {"frequency_cm-1": 198, "symmetry": "Bu (⊥ b)", "relative_intensity": 4, "raman_active": false, "kinetic_energy": "F 67%, Ag 22%"}, {"frequency_cm-1": 214, "symmetry": "Bg", "relative_intensity": null, "raman_active": true, "kinetic_energy": "F 100%"}, {"frequency_cm-1": 217, "symmetry": "Au (∥ b)", "relative_intensity": 5, "raman_active": false, "kinetic_energy": "F 88%"}, {"frequency_cm-1": 221, "symmetry": "Bg", "relative_intensity": null, "raman_active": true, "kinetic_energy": "O 70%, F 21%"}, {"frequency_cm-1": 233, "symmetry": "Ag", "relative_intensity": null, "raman_active": true, "kinetic_energy": "F 79%"}, {"frequency_cm-1": 266, "symmetry": "Ag", "relative_intensity": null, "raman_active": true, "kinetic_energy": "O 89%"}, {"frequency_cm-1": 289, "symmetry": "Bu (⊥ b)", "relative_intensity": 8, "raman_active": false, "kinetic_energy": "O 73%"}, {"frequency_cm-1": 326, "symmetry": "Ag", "relative_intensity": null, "raman_active": true, "kinetic_energy": "O 75%, F 20%"}, {"frequency_cm-1": 358, "symmetry": "Bu (⊥ b)", "relative_intensity": 4, "raman_active": false, "kinetic_energy": "O 83%"}, {"frequency_cm-1": 372, "symmetry": "Bu (⊥ b)", "relative_intensity": 20, "raman_active": false, "kinetic_energy": "O 82%"}, {"frequency_cm-1": 456, "symmetry": "Ag", "relative_intensity": null, "raman_active": true, "kinetic_energy": "O 91%"}, {"frequency_cm-1": 503, "symmetry": "Ag", "relative_intensity": null, "raman_active": true, "kinetic_energy": "F 82%"}, {"frequency_cm-1": 522, "symmetry": "Bu (⊥ b)", "relative_intensity": 29, "raman_active": false, "kinetic_energy": "F 86%"}, {"frequency_cm-1": 555, "symmetry": "Au (∥ b)", "relative_intensity": 100, "raman_active": false, "kinetic_energy": "O 93%", "motion": "stretches Ta–O"}, {"frequency_cm-1": 565, "symmetry": "Ag", "relative_intensity": null, "raman_active": true, "kinetic_energy": "F 95%"}, {"frequency_cm-1": 584, "symmetry": "Bu (⊥ b)", "relative_intensity": 18, "raman_active": false, "kinetic_energy": "F 88%"}, {"frequency_cm-1": 667, "symmetry": "Bg", "relative_intensity": null, "raman_active": true, "kinetic_energy": "O 96%", "motion": "stretches Ta–O"}, {"frequency_cm-1": 834, "symmetry": "Bu (⊥ b)", "relative_intensity": 54, "raman_active": false, "kinetic_energy": "O 94%", "motion": "stretches Ta–O"}, {"frequency_cm-1": 900, "symmetry": "Ag", "relative_intensity": null, "raman_active": true, "kinetic_energy": "O 91%", "motion": "stretches Ta–O"}]}, "ground_state": {"method": "r²SCAN", "program": "dft", "energy_above_hull_meV_per_atom": 19, "magnetic_order": "none"}, "notes_on_the_results": {"notes": ["The Born charges, as means over directions and each element's atoms, are 1.40 for Ag, 5.80 for Ta, −2.32 for O and −1.28 for F. A line's dipole needn't follow from the mean Born charges, since their principal values run from −5.06 to −0.88 for O and from −2.30 to −0.60 for F.", "The remaining notes are on the crystal's structure and ground state.", "The crystal's relaxation moved far from the starting structure."]}, "run_times": {"this_property": ["r²SCAN DFPT Γ-point phonons, permittivity and Born charges with their ground state (12 atoms, 60 k-points, further k-points of its own for the field's response): 36 s on 16 vCPUs (Intel Xeon)."]}}